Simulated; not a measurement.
{"formula": "TaVMn", "space_group": "Cmcm", "property": "relaxed structure and formation energy", "method": {"name": "r²SCAN", "program": "dft", "known_error": "On alloys and other crystals with few anions or none in our tests, it missed measured formation enthalpies by 0.05 eV per atom and volumes by 1.5% on average. Its competing phases and elements may have used any of our builds. Put on one zero, their energies agreed within 0.13 meV per atom in nine of ten, but about one magnetic run in fifty ended in another state."}, "notes": ["A learned potential took the relaxation's first steps, and DFT finished it. No distortion of lower symmetry was looked for, except any that an order of spins or orbitals brings, so the crystal may be unstable against one.", "The values with spin–orbit coupling rest on a further run, with no atom moved. All the others leave it out.", "The hull is built from a list of measured and predicted phases of these elements, in the same method. Most of those were relaxed by a learned potential and then loosely by DFT, which in a few left the potential's cell as it was.", "In our tests the cohesive energies of 22 transition metals missed by 0.4 eV per atom on average, and a compound carries its elements' errors in proportion.", "The states at the Fermi level are averaged over about 0.1 eV.", "The formation energy is relative to bcc Ta, bcc V and antiferromagnetic δ-Mn (lower in r²SCAN than its usual form)."], "values": {"formation_energy_eV_per_atom": -0.092, "energy_above_hull_meV_per_atom": 84, "cohesive_energy_eV_per_atom": 5.38, "band_gap_eV": 0.0, "states_at_fermi_level_per_eV_per_atom": 0.49, "unenhanced_sommerfeld_coefficient_mJ_per_K2_per_mol_of_atoms": 1.15, "density_g_per_cm3": 11.47, "volume_Å3_per_atom": 13.84, "magnetic_order": "none", "formation_energy_with_spin_orbit_eV_per_atom": -0.101, "band_gap_with_spin_orbit_eV": 0.0, "states_at_fermi_level_with_spin_orbit_per_eV_per_atom": 0.47, "dimensions_of_bonding": 3, "is_polar": false, "nearest_neighbours_Å": {"V–Mn": 2.52, "Ta–Mn": 2.6}, "neighbours": {"Ta": "6 Mn (4 at 2.60 and 2 at 2.66 Å), 4 V (2 at 2.75 and 2 at 2.96 Å) and 4 Ta at 3.01 Å", "V": "4 Mn (2 at 2.52 and 2 at 3.09 Å), 6 V (4 at 2.61 and 2 at 3.01 Å) and 4 Ta (2 at 2.75 and 2 at 2.96 Å)", "Mn": "4 V (2 at 2.52 and 2 at 3.09 Å), 6 Ta (4 at 2.60 and 2 at 2.66 Å) and 4 Mn (2 at 3.01 and 2 at 3.08 Å)"}, "lowest_mixture_of_other_formulas": [{"formula": "Ta2V3Mn", "space_group": "R-3m", "share_of_atoms": 0.5, "formation_energy_eV_per_atom": -0.191, "structure_is_from": "the Materials Project"}, {"formula": "TaMn", "space_group": "Pm-3m", "share_of_atoms": 0.333, "formation_energy_eV_per_atom": -0.131, "structure_is_by_analogy": true}, {"formula": "VMn", "space_group": "Pm-3m", "share_of_atoms": 0.167, "formation_energy_eV_per_atom": -0.224, "structure_is_from": "the Materials Project"}], "energy_above_that_mixture_meV_per_atom": 84}, "structure": {"cell": {"a": 3.013, "b": 13.038, "c": 4.228}, "sites": [["Ta", "4c", 0, 0.0824, 0.25], ["V", "4c", 0, 0.7586, 0.25], ["Mn", "4c", 0, 0.4139, 0.25]], "relaxed_in": "r²SCAN", "before_relaxation": {"source": "a calculated one from the Alexandria database", "space_group": "Cmcm", "cell": {"a": 3.027, "b": 13.078, "c": 4.262}, "sites": [["Ta", "4c", 0, 0.0827, 0.25], ["V", "4c", 0, 0.7576, 0.25], ["Mn", "4c", 0, 0.4136, 0.25]]}}, "notes_on_the_results": {"notes": ["Another structure of this formula, one from Alexandria in space group Imma, lies 78 meV per atom below the crystal. That structure has a formation energy of −0.171 eV per atom and 14.3 Å³ per atom, and is listed with 6 atoms in its primitive cell. On its own mesh of k-points, that structure's gap is zero in r²SCAN.", "No lower state came from starting with parallel or opposed spins."]}, "run_times": {"relaxation_and_ground_state": ["The learned potential PET-OMat, first guess at the structure, which DFT may not use (6 atoms): 7 s on 4 vCPUs (Intel Xeon).", "r²SCAN single point, 18 runs: from 11 s (6 atoms, 450 k-points, light settings) to 58 s (12 atoms, 200 k-points, spin-polarised, light settings) on 4 vCPUs (Intel Xeon), summing to 9.1 min.", "r²SCAN single point, 11 runs (spin-polarised, light settings): from 9 s (12 atoms, 240 k-points) to 33 s (12 atoms, 200 k-points) on 16 vCPUs, summing to 3.6 min.", "r²SCAN relaxation (6 atoms, 450 k-points, 6 steps): 28 s on 4 vCPUs (Intel Xeon).", "r²SCAN relaxation, 3 runs (6 atoms): from 8 s (1,120 k-points, 5 steps) to 14 s (450 k-points, spin-polarised, 8 steps) on 16 vCPUs, summing to 35 s.", "r²SCAN single point, 2 runs (6 atoms, spin-polarised, light settings): 6.7 min (360 k-points) and 6.8 min (400 k-points) on 4 vCPUs (Intel Xeon).", "r²SCAN single point with band energies (6 atoms, 560 k-points, bands at 451 k-points): 5 s on 16 vCPUs (AMD EPYC).", "r²SCAN single point with density of states (6 atoms, 288 k-points, 2,304-point k-mesh for the density of states): 12 s on 4 vCPUs (Intel Xeon).", "r²SCAN+SOC single point with density of states (6 atoms, 288 k-points, 2,304-point k-mesh for the density of states): 13 s on 16 vCPUs (AMD EPYC).", "Together these used 2.8 vCPU-hours."]}}